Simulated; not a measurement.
{"film": "TiSi2", "face": "C49-TiSi₂(021)", "precursor": "Ti(CH3CH(CH3)O)4", "co_reactants": ["SiH2Cl2"], "about": "A calculated cycle of thermal atomic layer deposition (ALD), in growth on one face of the film itself, so it says nothing of nucleation on another material. Its values are calculated, and use a measurement only where they say so. The precursor and the process may never have been tried, and volatility wasn't calculated. * marks an adsorbed species, (g) a gas and (s) a solid. Formulas show which atoms are joined, and no multiple bonds.", "caveat": "In rev-vdW-DF2's tests of this slab with Cl, CO and an adatom, a finer k-mesh than the energies' moved an energy of adsorption by up to 0.010 eV (0.7%), a wider cell (where the site was the same) by 0.01 eV (0.8%), and more held layers by 0.04 eV (3.3%), where the percentages are of those energies' mean size. By rev-vdW-DF2's static energies this ending would take up more Si even at the film's Si-poor limit, so a lone fragment here binds to a face that would probably be partly covered. The solid TiSi2 of a cycle's reactions is the usual form, against which this one's static energy is -0.015 eV an atom in rev-vdW-DF2. The film is taken to be this form of the crystal, though it may grow in another, or be amorphous.", "series": ["Thermal ALD on C49-TiSi₂(021) with SiH2Cl2, in which the metal's precursor changes", "Thermal ALD on C49-TiSi₂(021) from Ti(CH3CH(CH3)O)4, in which the co-reactant changes", "Thermal ALD from Ti(CH3CH(CH3)O)4 and SiH2Cl2, in which the film or its face changes"], "conditions": "Ti(CH3CH(CH3)O)4 at 10 Pa for 2 s, then SiH2Cl2 at 100 Pa for 10 s, each followed by 5 s in vacuum.", "method": {"slab": "The slab was cut from the crystal at rev-vdW-DF2's lattice (a = 3.537, b = 13.585, c = 3.572 Å), and is 8.6 Å thick, with its lowest 56% of atoms held and Si outermost. In rev-vdW-DF2 it had the lowest surface energy, by only 0.1%, of 34 endings of 9 low-index faces that aren't polar, each in its smallest cell, at chemical potentials midway between those of the film's equilibria with its two neighbouring solids.", "dft": "Plane-wave PAW DFT in our DFT code. Each adsorbed fragment and each step was calculated alone on a slab about 11 to 14 Å wide. Learned potentials proposed poses and paths, and rev-vdW-DF2 gave the structures and the adsorbates' harmonic vibrations. r²SCAN+rVV10, optB88-vdW and RPBE are single points on those. optB88-vdW is close kin to rev-vdW-DF2, so their agreement shows little. RPBE has no dispersion, and can leave a molecule unbound on those structures, which acts as a false barrier to its landing, so its kinetics means little for bulky precursors.", "network": "The steps were listed by rule: the loss of each ligand, the scissions of small fragments, chosen transfers of H and of ligands, and the ways to volatile products. A step outside that list may be faster. A metal complex or silane that any of our cycles doses is taken only in the pose in which it lands, even where a step makes it on the face. Some have a form that is lower by 0.2 to about 2 eV, so such a step can be far too slow. A larger ligand breaks down only by the one or two routes that a rough search with the learned potential PET-MAD found easiest, and takes H in one order. That choice matters: for one Ru precursor, adding other cycles' carbon fragments cut the growth 7 to 600 times, and the precursor's own deposition thousands of times.", "rates": "Harmonic transition-state theory, on the adsorbates' own modes less a saddle's lowest, with those under 50 cm⁻¹ raised to that, and ideal gases with their full entropy. There's no tunnelling, and equivalent paths count once. Diffusion and a molecule's landing in its adsorbed state are assumed to have no barrier. An atom joins or leaves a solid, with no barrier, as a bare adatom. On a flat face a lone one usually lies well above the solid, so the last ligand may leave more easily at a real step or island. A metal atom can also do so with one of the face's O, as at a kink, and in a further run with one halogen. Either can give etching, which may or may not be real. Where DFT's layers of a compound film's own elements, or of Al or Zn, gather into islands, atoms also pass straight between those and the solids, which can speed etching as well as growth, though a step's values are a lone adatom's. Other atoms first have to leave theirs.", "simulation": "Our own mean-field rate equations, with 15 sites a nm² and nothing fitted to measurements, ran from the clean face for up to 100 cycles. Residues can go on building up for thousands, so even a growth that isn't marked as still changing may later fall, or stop. By-products never return, one with a metal, Si or B but no C or H leaves no faster than its vapour pressure in that functional allows (where it isn't also a reactant, and the calculated solids and 100 Pa of O2 can make it up; RPBE's is often many powers of ten above the others', and can give false etching), and the face keeps its structure. In a cycle, residues stay on top and block the face, and a solid that their chemical potentials favour is only noted. The precursor was also run by itself, on the steps that all its cycles on this face share, and once more with its metal's carbides, nitrides, oxides and phosphides free to grow and one atomic layer of the film within reach. Any carbon of its own can also become graphite, with no barrier, in a third such run, and in no other. In those three its own O, and its N except on a nitride, are crowded as its other fragments are. No other solid has a surface of its own, so the model can miss the growth of an oxide that ends a real window. The cycles ended sooner only where they repeated exactly, or were very slow to integrate. Any others are marked as still changing if their deposit varied by over 5% plus 0.005 atoms a nm² in the last 30, unless they swing. A swing's mean can depend on the time steps. The metal and each calculated compound of the film's two elements can grow, with no barrier to nucleation or to mixing, though a bare metal atom reaches a compound only through its pure solid, and one atomic layer of the earlier film can react in each cycle, or in the whole of a reactant's run by itself. Many windows rest on that depth. Si or B that nothing takes up stays adsorbed, so its dose limits itself by assumption. Bare foreign adatoms that are under 1e-20 a site name no solid, unless the face also holds islands of them, or bare carbon chains.", "crowding": "A fragment's binding weakens as in DFT's layers of it, or of one with the same two or more atoms other than H, and steeply beyond the densest, which a small cell can make too sharp for a large ligand. Any other, and NH3, is raised by the layer's spreading pressure times its van der Waals footprint, and if it's volatile by at most its binding. Any attraction in DFT's layers is left out, unless single atoms gather into islands. A gas with a calculated vapour pressure counts as volatile above 1e-4 Pa, a sharp switch that can itself start or stop the growth. Only this cycle's own layers lend their curves, so another cycle on this face may crowd the same fragment differently. A molecule that may lie on top of the layer takes almost no room, so one that evaporates slowly can pile up past a layer. A metal complex's saddle is raised as its reactants are, and any other by the mean of its two sides. There are no hydrogen bonds between unlike species, so NH3 and H2O are hindered too much. In 5678 of our rev-vdW-DF2 calculations of a fragment or a saddle in a layer of another, made after this rule was chosen, the mean rise was 0.52 eV, and 0.80 eV by this rule, whose mean error was 0.50 eV (77% of the rises' mean size). 40% of those layers were of O, CO, Cl or F, and 75% on pure metals. A full layer can jam, since a step's products need their whole size in it, which can give a false lack of growth. Growth can be very sensitive to those sizes: making one residue 7% smaller cut one cycle's a hundredfold, and giving fragments that differ only in H their own sizes, in place of one, moved some onsets by over 200 K, in several functionals alike. The model also assumes that H crowds only H, that bare metal atoms crowd only each other, that a co-reactant's own O, N, halogen, Si, B, Al or Zn species crowd only each other (but for O beside a halide or oxide precursor), and that all the rest crowd each other. In DFT's layers those groups do crowd each other. The assumption stands in for a real layer's defects and for reactions on top of it, so the groups' amounts can add up to more than a real face holds. One further run has a single group. Where a layer was calculated in two cells, and its lone fragment binds more strongly in the wider one than in the narrower, that gain is left out, as is any smaller repulsion."}, "checks_against_measurements": ["This model missed our pass mark against published processes (70% of each outcome right, and temperatures within 50 K, better than guessing their median and 75% in order). So did an earlier version, whose cases guided its changes. It ran at its own doses, on flat faces, and is fitted to no case, but wasn't built blind to any. Growth counted, self-limited or not, at any temperature that the paper tried, unless one foreign solid stayed favoured. The figures are rev-vdW-DF2's. Its new cases are too few for a pass. Of 6 processes that grew the metal, it grew it in 3, but all of those are just old cases with one more dose. In 6 that grew an oxide or a nitride, it grew no metal, but nothing else either. For 7 precursors, its temperatures of decomposition were a mean 219 K from the published ones (42% of the absolute temperature; +162 K with its sign), or 120 K (23%; +40 K) if their carbon can become graphite, against 85 K for guessing their median. Many of the published ones are only upper bounds, and one is disputed. On the old cases, which are no test of the changes, it grew the metal in 19 of the 24 that did (RPBE in 4, and rev-vdW-DF2 in 2 if every adsorbate crowds every other), and wrongly in 3 of the 11 that didn't. It was off by 78 K (16%; +58 K) in 18 lowest reported temperatures of growth, against 47 K for guessing, and by 267 K (50%; +255 K) in 8 of decomposition, or 126 K (24%; +37 K) with graphite, against 86 K. Temperatures outside 50 to 650 °C count as those ends, and without graphite 9 of the 15 precursors didn't decompose below 650 °C. Most of the processes that grew the metal burn the ligands of Ru, Rh or Ir, and none confirms the model's growth from a chloride, or of a silicide or an aluminide.", "The model also missed our pass mark on published processes for Co, Cu, Ni, Pt, W and four nitrides, with no silicide or aluminide among them. They were listed beforehand, but the model was then changed after runs on closely related cycles, and a few weren't calculated. In rev-vdW-DF2 it grew the metal in 13 of 15 that did (7 if every adsorbate crowds every other, and 4 in RPBE), though two of those were only a Cu precursor's own decomposition. The count stayed at 13 until more of nitrogen's steps were added, which made it 14, but that came after these results had been seen, so the gain is no test. It grew the metal in just 2 of 12 more that had been set aside as poorer tests. It grew a conducting nitride in 2 of 10 that did, and only from 450 °C. Of 28 that gave an oxide, another nitride or nothing, it wrongly grew the conductor in 11 (4 with that crowding), and nothing in 14. With O₂ or O₃ as the only co-reactant, all 12 processes of Co, Cu, Ni and W really gave oxides, but it gave the metal in 7. It was off by a mean 122 K (23% of the absolute temperature; +89 K with its sign) in 11 lowest reported temperatures of growth, most of all on the nitrides, against 79 K for guessing their median. In 11 temperatures of decomposition, many only bounds and none on Cu or Ni, it was off by 264 K (51%; +264 K), or 135 K (26%; +84 K) with graphite, against 66 K. Those figures count as 650 °C the 2 that didn't grow below that, and the 7 that didn't decompose (1 with graphite).", "Against the tabulated enthalpies of 26 whole reactions of 12 precursors (halides, carbonyls and RuO₄), for each molecule of precursor, the mean absolute error was 1.57 eV (47% of the mean size) in rev-vdW-DF2, 1.59 (47%) in r²SCAN+rVV10, 1.94 (57%) in optB88-vdW and 1.76 (52%) in RPBE. Every one was too far uphill in every method, so the methods' spread doesn't show this error. VASP repeated three of them in all but RPBE, and was a further 0.05 to 0.36 eV uphill (2% to 13% of the error). In rev-vdW-DF2, 93 differences between them of over 0.3 eV (5.1 on average) were 15% off, and 95% had the right sign. So rev-vdW-DF2 missed our pass mark (0.5 eV and 15%). For 3 that burn two precursors' ligands, the mean absolute error was 5.53 eV (8.9% of the mean size) in rev-vdW-DF2, 4.46 (7.1%) in r²SCAN+rVV10, 5.67 (9.1%) in optB88-vdW and 4.88 (7.8%) in RPBE. So rev-vdW-DF2 missed our pass mark (the same).", "Against 15 barriers of small molecules on Ru, Rh, Ir and NiAl, derived from measurements (three are those of functionals that match molecular beams, one of them RPBE), the mean absolute error was 0.41 eV (46% of the mean size) in rev-vdW-DF2, 0.50 (55%) in r²SCAN+rVV10, 0.35 (39%) in optB88-vdW and 0.16 (18%) in RPBE. On average rev-vdW-DF2 put the 7 from the gas 0.56 eV (77%) too low, the 5 splittings on the surface 0.29 eV (31%) too low and the 3 recombinations 0.28 eV (22%) too high. In rev-vdW-DF2, 29 differences between them of over 0.2 eV (0.87 on average) were 58% off, and 86% had the right sign. So rev-vdW-DF2 missed our pass mark (0.2 eV and 25%, with differences under 50% off and 85% right in sign). RPBE met it. Trends between faces are barely tested. No measured case had a halogen, a precursor or a large ligand, or was on Mo or a silicide.", "Against 9 binding energies of H, O and small molecules on Ru, Rh and Ir, derived from measurements, the mean absolute error was 0.33 eV (29% of the mean size) in rev-vdW-DF2, 0.49 (43%) in r²SCAN+rVV10, 0.33 (29%) in optB88-vdW and 0.29 (25%) in RPBE. In rev-vdW-DF2, all of them were too strong. RPBE's error is mostly that of NH₃ and two alkanes, which it binds too weakly or not at all. In rev-vdW-DF2, 7 differences between them of over 0.2 eV (0.61 on average) were 25% off, and 100% had the right sign. So rev-vdW-DF2 missed our pass mark (0.2 eV and 25%, with differences under 50% off and 85% right in sign). Trends between faces are barely tested. No measured case had a halogen, a precursor or a large ligand, or was on Mo or a compound."], "this_network": {"fragments": 79, "steps": {"with a saddle": 113, "with no saddle on their lowest proposed path": 1, "with an estimated top": 2, "dropped, since a fragment of theirs falls apart by itself": 2}, "layers": 17}, "how_steps_are_given": "Each functional's list is the reaction energy and the barrier (electronic, in eV), and log10 of the rate constant per second at 200, 300 and 400 °C. All are for the bare face, and count from reactants that lie apart, so crowding changes them. A rate is the constant times each reactant's coverage, and a landing's is for one site at its dose's pressure. The bonds and the prefactor are rev-vdW-DF2's, and the prefactor goes with the electronic barrier at 300 °C. The lists of fastest steps rank only scissions, chosen transfers and desorption, and not additions or most other reverse steps, which may be faster.", "cycle": {"simulation": "rev-vdW-DF2's at 400 °C", "outcome": "no growth of TiSi2, with solid SiC favoured; the precursor by itself deposits more if its residues can form TiC", "route": "A closed route for one unit of film, which doesn't run at any useful rate. It's pieced together from the commonest steps in any of that simulation's cycles, with a preference for taking up a co-reactant and for ordinary by-products.", "net": {"reaction": "Ti(CH3CH(CH3)O)4(g) + 2 SiH2Cl2(g) → TiSi2(s) + 4 CH3C(CH3)O(g) + 2 H2(g) + 4 HCl(g)", "electronic energy, and free energy at 200, 300 and 400 °C with each gas at 1 bar, in eV": {"rev-vdW-DF2": [8.33, 2.71, 1.71, 0.7], "r²SCAN+rVV10": [9.14, 3.53, 2.52, 1.51], "optB88-vdW": [9.04, 3.43, 2.42, 1.41], "RPBE": [7.24, 1.62, 0.62, -0.39]}, "agreement": "The functionals agree on the sign at 300 °C, where they differ by up to 1.90 eV, or 105% of its mean size.", "by_other_methods": {"about": "Enthalpy at 298 K, partly from measurement. The gases and the solid's free atoms are in each method, in Gaussians, with rev-vdW-DF2's vibrations. The atoms condense by their elements' measured enthalpies of sublimation (CRC Handbook, 2000), and a compound forms from its elements in rev-vdW-DF2. It has no spin–orbit coupling, whose lowering of a heavy atom would put deposition further downhill. No rate or simulation uses it. Against the tabulated enthalpies of 12 reductions of gaseous halides and oxides by H₂, the mean absolute error was 0.46 eV (20% of the mean size) in ωB97M-V, 0.55 (23%) in ωB97M(2) and 0.35 (15%) in CCSD(T). So ωB97M-V missed our pass mark (0.5 eV and 15%). On the 26 reactions by which the slabs' methods were checked, the mean absolute error was 0.72 eV (21% of the mean size) in ωB97M-V, 0.85 (25%) in ωB97M(2) and 0.32 (9.4%) in CCSD(T). On the 3 that burn ligands, the mean absolute error was 1.68 eV (2.7% of the mean size) in ωB97M-V, 1.68 (2.7%) in ωB97M(2) and 0.32 (2.1%) in CCSD(T) (on the 1 that gave a value). No scored case had Rh or Ir.", "enthalpy_at_25_°C_eV": {"ωB97M-V": 7.22, "ωB97M(2)": 7.51}}}, "doses": [{"dose": "Ti(CH3CH(CH3)O)4", "sum": "Ti(CH3CH(CH3)O)4(g) + 2 Si* → TiSi2(s) + 4 CH3C(CH3)O(g) + 2 H2(g)", "steps": [{"step": "Ti(CH3CH(CH3)O)4(g) → Ti(CH3CH(CH3)O)4*", "rev-vdW-DF2": [-1.84, 0.0, 3.7, 3.6, 3.6], "r²SCAN+rVV10": [-2.12, 0.0, 3.7, 3.6, 3.6], "optB88-vdW": [-2.02, 0.0, 3.7, 3.6, 3.6], "RPBE": [0.65, 0.65, -12.5, -11.0, -10.0]}, {"step": "Ti(CH3CH(CH3)O)4* → Ti(CH3CH(CH3)O)3* + CH3CH(CH3)O*", "rev-vdW-DF2": [-0.75, 0.31, 9.8, 10.4, 10.8], "r²SCAN+rVV10": [-0.82, 0.37, 9.2, 9.9, 10.4], "optB88-vdW": [-0.66, 0.31, 9.8, 10.3, 10.7], "RPBE": [-0.7, 0.23, 10.7, 11.1, 11.4], "bonds_at_the_saddle": "Ti–O 2.93 Å", "log10_prefactor": 13.1}, {"step": "Ti(CH3CH(CH3)O)3* → Ti(CH3CH(CH3)O)2* + CH3CH(CH3)O*", "rev-vdW-DF2": [-0.58, 0.46, 7.7, 8.5, 9.2], "r²SCAN+rVV10": [-0.56, 0.49, 7.3, 8.2, 8.9], "optB88-vdW": [-0.6, 0.43, 7.9, 8.8, 9.3], "RPBE": [-0.32, 0.29, 9.5, 10.0, 10.4], "bonds_at_the_saddle": "Ti–O 2.94 Å", "log10_prefactor": 12.5}, {"step": "Ti(CH3CH(CH3)O)2* → Ti(CH3CH(CH3)O)* + CH3CH(CH3)O*", "rev-vdW-DF2": [-0.22, 0.53, 7.8, 8.8, 9.5], "r²SCAN+rVV10": [-0.31, 0.4, 9.1, 9.9, 10.4], "optB88-vdW": [-0.13, 0.59, 7.1, 8.2, 9.0], "RPBE": [-0.48, 0.0, 13.0, 13.1, 13.1], "bonds_at_the_saddle": "Ti–O 2.75 Å", "log10_prefactor": 13.4}, {"step": "Ti(CH3CH(CH3)O)* → Ti(CH3C(CH3)O)* + H*", "rev-vdW-DF2": [0.27, 0.94, 4.4, 5.9, 6.9], "r²SCAN+rVV10": [0.22, 0.97, 4.1, 5.6, 6.7], "optB88-vdW": [0.31, 0.99, 3.8, 5.4, 6.5], "RPBE": [0.6, 1.23, 1.3, 3.3, 4.7], "bonds_at_the_saddle": "C–H 2.03 Å", "log10_prefactor": 14.1}, {"step": "Ti(CH3C(CH3)O)* → Ti* + CH3C(CH3)O*", "rev-vdW-DF2": [0.7, 1.3, -1.5, 0.9, 2.6], "r²SCAN+rVV10": [0.75, 1.32, -1.8, 0.7, 2.4], "optB88-vdW": [0.69, 1.31, -1.6, 0.8, 2.5], "RPBE": [0.95, 1.3, -1.5, 0.9, 2.6], "bonds_at_the_saddle": "Ti–O 3.27 Å", "log10_prefactor": 12.3}, {"step": "CH3CH(CH3)O* → CH3C(CH3)O* + H*", "times": "3", "rev-vdW-DF2": [0.51, 1.58, -2.1, 0.6, 2.5], "r²SCAN+rVV10": [0.58, 1.72, -3.6, -0.6, 1.5], "optB88-vdW": [0.53, 1.61, -2.4, 0.3, 2.3], "RPBE": [0.68, 1.56, -1.9, 0.7, 2.6], "bonds_at_the_saddle": "C–H 1.60 Å", "log10_prefactor": 14.5}, {"step": "CH3C(CH3)O* → CH3C(CH3)O(g)", "times": "4", "rev-vdW-DF2": [1.5, 1.5, 3.4, 6.1, 7.9], "r²SCAN+rVV10": [1.57, 1.57, 2.7, 5.5, 7.4], "optB88-vdW": [1.57, 1.57, 2.7, 5.5, 7.4], "RPBE": [0.41, 0.41, 13.0, 13.1, 13.1], "log10_prefactor": 19.3}, {"step": "2 H* → H2*", "times": "2", "note": "Its top is the highest of several saddles.", "rev-vdW-DF2": [0.77, 0.95, 3.6, 5.5, 6.8], "r²SCAN+rVV10": [0.99, 1.16, 1.5, 3.7, 5.3], "optB88-vdW": [0.72, 0.92, 4.0, 5.9, 7.1], "RPBE": [0.57, 0.84, 4.9, 6.5, 7.7], "bonds_at_the_saddle": "H–H 0.77 Å", "log10_prefactor": 13.9}, {"step": "H2* → H2(g)", "times": "2", "rev-vdW-DF2": [0.05, 0.05, 11.1, 11.0, 11.0], "r²SCAN+rVV10": [0.04, 0.04, 11.2, 11.1, 11.0], "optB88-vdW": [0.06, 0.06, 11.0, 10.9, 10.9], "RPBE": [-0.01, 0.0, 11.7, 11.5, 11.4], "log10_prefactor": 11.5}, {"step": "Ti* → Ti(s)", "reaction_energy_eV": {"rev-vdW-DF2": 0.47, "r²SCAN+rVV10": 0.6, "optB88-vdW": 0.43, "RPBE": 0.49}}, {"step": "1/2 Ti(s) + Si* → 1/2 TiSi2(s)", "times": "2", "reaction_energy_eV": {"rev-vdW-DF2": -0.81, "r²SCAN+rVV10": -0.82, "optB88-vdW": -0.71, "RPBE": -0.78}}]}, {"dose": "SiH2Cl2", "sum": "2 SiH2Cl2(g) → 4 HCl(g) + 2 Si*", "steps": [{"step": "SiH2Cl2(g) → SiH2Cl2*", "times": "2", "rev-vdW-DF2": [-0.33, 0.0, 4.9, 4.8, 4.6], "r²SCAN+rVV10": [-0.33, 0.0, 4.9, 4.9, 4.6], "optB88-vdW": [-0.41, 0.0, 4.9, 4.9, 4.8], "RPBE": [0.16, 0.16, 0.0, 0.5, 0.9]}, {"step": "SiH2Cl2* → SiHCl2* + H*", "times": "2", "note": "Its lowest proposed path had no saddle. Any further barrier is the height of a pose on that path over the lowest one.", "rev-vdW-DF2": [-1.03, 0.04, 12.2, 12.4, 12.4], "r²SCAN+rVV10": [-1.17, 0.05, 12.1, 12.2, 12.3], "optB88-vdW": [-0.89, 0.09, 11.7, 11.9, 12.0], "RPBE": [-0.62, 0.23, 10.2, 10.6, 11.0], "log10_prefactor": 12.7}, {"step": "SiHCl2* → SiCl2* + H*", "times": "2", "rev-vdW-DF2": [-0.21, 0.46, 8.7, 9.5, 10.0], "r²SCAN+rVV10": [-0.31, 0.57, 7.6, 8.5, 9.2], "optB88-vdW": [-0.16, 0.48, 8.5, 9.3, 9.9], "RPBE": [-0.25, 0.52, 8.2, 9.0, 9.6], "bonds_at_the_saddle": "Si–H 2.22 Å", "log10_prefactor": 13.6}, {"step": "SiCl2* → SiCl* + Cl*", "times": "2", "rev-vdW-DF2": [-0.72, 0.4, 8.2, 9.0, 9.5], "r²SCAN+rVV10": [-0.73, 0.6, 6.2, 7.3, 8.0], "optB88-vdW": [-0.6, 0.45, 7.7, 8.5, 9.1], "RPBE": [-0.56, 0.66, 5.4, 6.7, 7.5], "bonds_at_the_saddle": "Si–Cl 2.38 Å", "log10_prefactor": 12.5}, {"step": "SiCl* → Cl* + Si*", "times": "2", "rev-vdW-DF2": [-0.18, 0.71, 5.0, 6.3, 7.2], "r²SCAN+rVV10": [-0.22, 0.82, 3.9, 5.4, 6.4], "optB88-vdW": [-0.23, 0.74, 4.7, 6.0, 7.0], "RPBE": [0.05, 0.78, 4.3, 5.7, 6.7], "bonds_at_the_saddle": "Si–Cl 2.57 Å", "log10_prefactor": 12.6}, {"step": "Cl* + H* → HCl*", "times": "4", "rev-vdW-DF2": [1.66, 1.71, -4.5, -1.3, 0.9], "r²SCAN+rVV10": [1.87, 1.92, -6.7, -3.1, -0.7], "optB88-vdW": [1.63, 1.7, -4.3, -1.2, 1.0], "RPBE": [1.31, 1.49, -2.0, 0.7, 2.6], "bonds_at_the_saddle": "Cl–H 1.43 Å", "log10_prefactor": 13.7}, {"step": "HCl* → HCl(g)", "times": "4", "rev-vdW-DF2": [0.25, 0.25, 11.9, 12.2, 12.4], "r²SCAN+rVV10": [0.24, 0.24, 11.9, 12.2, 12.4], "optB88-vdW": [0.28, 0.28, 11.5, 11.9, 12.2], "RPBE": [0.01, 0.01, 13.0, 13.1, 13.1], "log10_prefactor": 14.4}]}]}, "competing_reactions": {"fastest_steps_of_each_reactant_and_ligand": {"Ti(CH3CH(CH3)O)4*": [{"step": "Ti(CH3CH(CH3)O)4* → Ti(CH3CH(CH3)O)3* + CH3CH(CH3)O*", "values": "as above"}, {"step": "Ti(CH3CH(CH3)O)4* → Ti(CH3CH(CH3)O)4(g)", "rev-vdW-DF2": [1.84, 1.84, 2.6, 5.9, 8.1], "r²SCAN+rVV10": [2.12, 2.12, -0.4, 3.4, 6.0], "optB88-vdW": [2.02, 2.02, 0.7, 4.3, 6.7], "RPBE": [-0.65, 0.0, 13.0, 13.1, 13.1], "log10_prefactor": 22.1}, {"step": "Ti(CH3CH(CH3)O)4* → Ti(CH3CH(CH3)O)3(CH3C(CH3)O)* + H*", "rev-vdW-DF2": [-0.39, 1.23, 1.4, 3.4, 4.8], "r²SCAN+rVV10": [-0.42, 1.24, 1.3, 3.3, 4.8], "optB88-vdW": [-0.36, 1.29, 0.8, 2.9, 4.4], "RPBE": [-0.28, 1.53, -1.8, 0.8, 2.6], "bonds_at_the_saddle": "C–H 1.78 Å", "log10_prefactor": 14.2}], "SiH2Cl2*": [{"step": "SiH2Cl2* → SiH2Cl2(g)", "rev-vdW-DF2": [0.33, 0.33, 12.7, 13.1, 13.1], "r²SCAN+rVV10": [0.33, 0.33, 12.7, 13.1, 13.1], "optB88-vdW": [0.41, 0.41, 11.8, 12.4, 12.7], "RPBE": [-0.16, 0.0, 13.0, 13.1, 13.1], "log10_prefactor": 15.9}, {"step": "SiH2Cl2* → SiHCl2* + H*", "values": "as above"}, {"step": "SiH2Cl2* → SiH2Cl* + Cl*", "note": "Its top is the highest of several saddles.", "rev-vdW-DF2": [-1.32, 0.3, 8.7, 9.2, 9.5], "r²SCAN+rVV10": [-1.44, 0.41, 7.5, 8.2, 8.7], "optB88-vdW": [-1.19, 0.47, 7.0, 7.8, 8.3], "RPBE": [-0.82, 0.83, 3.1, 4.6, 5.6], "bonds_at_the_saddle": "Cl–Si 2.56 Å", "log10_prefactor": 11.8}], "CH3CH(CH3)O*": [{"step": "CH3CH(CH3)O* → CH3C(CH3)O* + H*", "values": "as above"}]}, "the_precursor_alone": {"about": "One dose and purge of the precursor on the clean face at 400 °C, in rev-vdW-DF2's simulation.", "gases_given_off_less_taken_up_per_nm2": {"H2(g)": 5.2, "CH3C(CH3)O(g)": 2.3, "Ti(CH3CH(CH3)O)4(g)": -0.87}, "left_on_each_nm2": {"Si*": 3.8, "C*": 3.4, "O*": 1.1}, "one_of_its_routes": "TiSi2(s) + Ti(CH3CH(CH3)O)4(g) → 2 TiSi(s) + 4 CH3C(CH3)O(g) + 2 H2(g)", "steps": [{"step": "Ti(CH3CH(CH3)O)4(g) → Ti(CH3CH(CH3)O)4*", "values": "as above"}, {"step": "Ti(CH3CH(CH3)O)4* → Ti(CH3CH(CH3)O)3* + CH3CH(CH3)O*", "values": "as above"}, {"step": "Ti(CH3CH(CH3)O)3* → Ti(CH3CH(CH3)O)2* + CH3CH(CH3)O*", "values": "as above"}, {"step": "Ti(CH3CH(CH3)O)2* → Ti(CH3CH(CH3)O)* + CH3CH(CH3)O*", "values": "as above"}, {"step": "Ti(CH3CH(CH3)O)* → Ti(CH3C(CH3)O)* + H*", "values": "as above"}, {"step": "Ti(CH3C(CH3)O)* → Ti* + CH3C(CH3)O*", "values": "as above"}, {"step": "CH3CH(CH3)O* → CH3C(CH3)O* + H*", "times": "3", "values": "as above"}, {"step": "CH3C(CH3)O* → CH3C(CH3)O(g)", "times": "4", "values": "as above"}, {"step": "2 H* → H2*", "times": "2", "values": "as above"}, {"step": "H2* → H2(g)", "times": "2", "values": "as above"}, {"step": "Ti* → Ti(s)", "values": "as above"}, {"step": "TiSi2(s) → TiSi(s) + Si*", "times": "2", "reaction_energy_eV": {"rev-vdW-DF2": 0.1, "r²SCAN+rVV10": 0.0, "optB88-vdW": -0.03, "RPBE": 0.07}}, {"step": "1/2 Ti(s) + Si* → 1/2 TiSi2(s)", "times": "2", "values": "as above"}]}, "by_thermodynamics": {"about": "Each reactant's most favourable overall reaction by itself or with the film, whatever its rate, among the calculated solids and this network's gases, by rev-vdW-DF2's free energy at 300 °C.", "Ti(CH3CH(CH3)O)4": {"reaction": "13/3 TiSi2(s) + Ti(CH3CH(CH3)O)4(g) → 2 SiO2(s) + 20/3 SiC(s) + 16/3 TiC(s) + 14 H2(g)", "electronic energy, and free energy at 200, 300 and 400 °C with each gas at 1 bar, in eV": {"rev-vdW-DF2": [-6.44, -15.76, -17.06, -18.38], "r²SCAN+rVV10": [-7.43, -16.75, -18.05, -19.36], "optB88-vdW": [-8.14, -17.47, -18.76, -20.08], "RPBE": [-1.7, -11.02, -12.32, -13.64]}, "agreement": "The functionals agree on the sign at 300 °C, where they differ by up to 6.44 eV, or 39% of its mean size."}, "SiH2Cl2": {"reaction": "1/2 TiSi2(s) + SiH2Cl2(g) → 2 Si(s) + 1/2 TiCl4(g) + H2(g)", "electronic energy, and free energy at 200, 300 and 400 °C with each gas at 1 bar, in eV": {"rev-vdW-DF2": [-0.24, -0.46, -0.5, -0.54], "r²SCAN+rVV10": [-0.2, -0.42, -0.46, -0.5], "optB88-vdW": [-0.43, -0.65, -0.69, -0.73], "RPBE": [-0.13, -0.35, -0.39, -0.43]}, "agreement": "The functionals agree on the sign at 300 °C, where they differ by up to 0.30 eV, or 59% of its mean size."}}, "decomposition_in_the_gas": {"method": "Single points in Gaussian bases in our DFT code, on PBE0-D3(BJ) structures, for the single steps that a search with the learned potential OrbMol-v2 found likeliest. Saddles have transition-state theory's rates, and bonds that break without one a ceiling, from rejoining at every collision. The rates are for 10 Pa of the vapour in 100 Pa of N2, and are forward ones alone, so less is lost where the products rejoin. Surfaces, chains and routes of several steps aren't counted, and can be far faster. Against 5 measured rates of silanes' and aluminium alkyls' eliminations at high pressure, the rates were off by a mean factor of 18.1 in ωB97M-V, 19.8 in PBE0-D3(BJ) and 86.0 in r²SCAN-D4. As free-energy barriers, in ωB97M-V, 8 differences between them of over 0.2 eV (0.68 on average) were 29% off, and 100% had the right sign. So ωB97M-V missed our pass mark (tenfold, with differences under 50% off and 85% right in sign). No transition metal's rate was checked, nor the slowing at low pressure. These rates aren't in the simulation.", "Ti(CH3CH(CH3)O)4": {"fastest_at_400_°C": "Ti(CH3CH(CH3)O)4 → TiH(CH3CH(CH3)O)3 + CH3C(CH3)O", "log10 of the calculated channels' forward rate per second at 200, 300 and 400 °C": {"ωB97M-V": [-7.2, -3.5, -0.9], "PBE0-D3(BJ)": [-8.4, -4.5, -1.8], "r²SCAN-D4": [-7.6, -3.8, -1.2], "ωB97M(2)": [-7.8, -4.0, -1.3]}}, "SiH2Cl2": {"fastest_at_400_°C": "SiH2Cl2 → SiHCl + HCl", "log10 of the calculated channels' forward rate per second at 200, 300 and 400 °C": {"ωB97M-V": [-18.9, -13.3, -9.4], "PBE0-D3(BJ)": [-17.4, -12.1, -8.4], "r²SCAN-D4": [-18.2, -12.7, -8.9], "ωB97M(2)": [-19.7, -14.0, -10.0], "CCSD(T)": [-19.3, -13.6, -9.7]}}}}, "simulated_growth": {"about": "Simulated every 25 °C. Growth is the metal's atoms a nm² in the last cycle, and counts from 0.15. It's unlimited, as in chemical vapour deposition, if it's over 30 or if a dose of the precursor by itself still deposits over a quarter as much after 200 to 1,900 s of it, on the shared steps, which lack any traps or routes that this cycle's add. That deposit may then still be changing, by tenfold or more. What one reactant deposits otherwise is named at about that share, and etching is a net loss of the metal. Such rates assume an endless supply of gas. Self-limited growth needn't be saturated, since the cycle may clear the residues that stop a reactant by itself. A window is where growth is self-limited, the metal's share of the deposit is within 9 at.% of the film's, the precursor doesn't go on depositing with its residues, and no foreign solid is named. One is named only if it's favoured at the end of every dose (in unlimited growth, of the precursor's), among the elements and the incomplete set of compounds, nearly all binary, that were calculated. The face also has to hold over one atom a nm² of each of its foreign elements, even if only in whole ligands, so a solid may be favoured within a window too. Of several, the one that gains most for each of its atoms is named, though another may be more stable. All four functionals put every checked deposition from a halide, a carbonyl or RuO4 too far uphill, by about half of its enthalpy's mean size, so a lack of growth, or etching, may be false even where they agree.", "doubt": "Any metal from the precursor by itself grows at this compound face's rates, though it would soon cover the face, so such growth may be false. The precursor's carbon has no sink in the model's main runs, so any that stays shuts the face, and limits the growth by assumption. A lack of deposition by the precursor alone, or a window's upper end, is therefore no sign that it's stable. In the other limit, if its carbon can also become graphite with no barrier, which may be too easy, the precursor alone first goes on depositing at 200 °C in rev-vdW-DF2. Only bare C atoms and chains become graphite, so any other fragments can jam the face, and delay that by over 100 K. ", "rev-vdW-DF2": {"°C": [100, 150, 200, 250, 300, 350, 400], "Ti in a cycle": [0, 0, 0, 0, 0, 0, 0], "Si in a cycle": [0, 0, 0, -0.0097, 0, 0, 0], "Ti from the precursor alone, with no sink for its carbon": [0, 0, 0.028, 0, 0, 0, 0], "the same if its residues can form solids": [0, 0, 0.0082, 0.029, 0.053, 0.22, 0.29], "Ti from the precursor alone, if its residues can form solids, and its carbon graphite, with no barrier": [0, 0, 0.17, 2.4, 12, 48, 100], "still_changing_in_the_last_cycle": "275 to 300 and 525 to 550 °C", "C left in broken ligands by its first dose": [0.44, 4.1, 3.8, 3.5, 3.4, 3.4, 3.4], "at_400_°C_where_the_cycles_give_no_growth": {"left_on_each_nm2": {"Si*": 14, "C*": 3.5, "O*": 1.1}, "most_limiting_step": "C* + O* → CO*, in the dose and purge of SiH2Cl2. Its barrier on the bare face is 2.52 eV. Made ten times faster both ways, it raises the growth a few cycles later from 0.0014 to 0.007, the most of 23 tried that pile up no residue. Over the last 20 of 200 more cycles the mean growth is 0.0049 with that haste, and 0.0015 without."}}, "r²SCAN+rVV10": {"°C": [100, 150, 200, 250, 300, 350, 400], "Ti in a cycle": [0, 0, 0.0051, 0, 0, 0, 0], "Si in a cycle": [0, 0, 0.01, 0, 0, 0, 0], "Ti from the precursor alone, with no sink for its carbon": [0, 0, 0.008, 0, 0, 0, 0], "the same if its residues can form solids": [0, 0, 0.0086, 0.033, 0.13, 0.071, 0.74], "Ti from the precursor alone, if its residues can form solids, and its carbon graphite, with no barrier": [0, 0, 0.023, 0.39, 3.7, 11, 40], "still_changing_in_the_last_cycle": "200, 350 and 625 to 650 °C", "C left in broken ligands by its first dose": [0.2, 0.68, 3.5, 3.5, 3.4, 3.4, 3.4], "at_400_°C_where_the_cycles_give_no_growth": {"left_on_each_nm2": {"Si*": 14, "C*": 3.5, "O*": 1.1}, "most_limiting_step": "Ti(CH3CH(CH3)O)4* → Ti(CH3CH(CH3)O)3* + CH3CH(CH3)O*, in the dose and purge of Ti(CH3CH(CH3)O)4. Its barrier on the bare face is 0.37 eV. Made ten times faster both ways, it raises the growth a few cycles later from -0.00022 to 0.0022, the most of 25 tried that pile up no residue. Over the last 20 of 200 more cycles the mean growth is 0.00056 with that haste, and 0.0001 without."}}, "optB88-vdW": {"°C": [100, 150, 200, 250, 300, 350, 400], "Ti in a cycle": [0, 0, 0, 0, 0, 0, 0], "Si in a cycle": [0, 0, -0.0065, -0.0056, 0, 0, 0], "Ti from the precursor alone, with no sink for its carbon": [0, 0, 0.0078, 0, 0, 0, 0], "the same if its residues can form solids": [0, 0, 0.026, 0.0088, 0.012, 0.045, 0.1], "Ti from the precursor alone, if its residues can form solids, and its carbon graphite, with no barrier": [0, 0, 0.071, 0.28, 4.6, 18, 42], "still_changing_in_the_last_cycle": "225 to 250 and 575 °C", "C left in broken ligands by its first dose": [0.047, 0.87, 3.8, 3.5, 3.4, 3.5, 3.5], "at_400_°C_where_the_cycles_give_no_growth": {"left_on_each_nm2": {"Si*": 14, "C*": 3.5, "O*": 1.1}, "most_limiting_step": "Ti(CH3CH(CH3)O)4* → Ti(CH3CH(CH3)O)3* + CH3CH(CH3)O*, in the dose and purge of Ti(CH3CH(CH3)O)4. Its barrier on the bare face is 0.31 eV. Made ten times faster both ways, it raises the growth a few cycles later from 0.00038 to 0.0031, the most of 31 tried that pile up no residue. Over the last 20 of 200 more cycles the mean growth is 0.0018 with that haste, and 0.00051 without."}}, "RPBE": {"°C": [100, 150, 200, 250, 300, 350, 400], "Ti in a cycle": [0, 0, 0, 0, 0, 0, 0], "Si in a cycle": [0, 0, 0, 0, 0, 0, 0], "Ti from the precursor alone, with no sink for its carbon": [0, 0, 0, 0, 0, 0, 0], "Ti from the precursor alone, if its residues can form solids, and its carbon graphite, with no barrier": [0, 0, 0, 0, 0, 0, 0], "C left in broken ligands by its first dose": [0, 0, 0, 0, 0, 0, 0], "at_400_°C_where_the_cycles_give_no_growth": {"left_on_each_nm2": {"Si*": 3.8}}}, "rev-vdW-DF2, if every adsorbate crowds every other": {"50 to 100 °C": "no growth of TiSi2", "125 to 175 °C": "no growth of TiSi2, with solid C favoured", "200 °C": "no growth of TiSi2, with solid SiC favoured", "225 to 350 °C": "no growth of TiSi2", "375 to 475 °C": "no growth of TiSi2; the precursor by itself deposits more if its residues can form TiC", "500 to 650 °C": "no growth of TiSi2"}, "rev-vdW-DF2, if a metal atom can join or leave the film with one halogen, as at a kink": {"50 to 75 °C": "no growth of TiSi2, with solid SiC favoured", "100 to 275 °C": "no growth of TiSi2, with solid C favoured", "300 °C": "no growth of TiSi2, with solid SiC favoured", "325 to 450 °C": "no growth of TiSi2, with solid SiC favoured; the precursor by itself deposits more if its residues can form TiC", "475 to 525 °C": "no growth of TiSi2, with solid SiC favoured", "550 to 650 °C": "no growth of TiSi2, with solid SiC favoured; the precursor by itself deposits more if its residues can form TiC"}}, "one_simulated_cycle": {"about": "Cycle 100 of rev-vdW-DF2's simulation at 400 °C, on each nm². Only the largest amounts are given.", "doses": [{"dose": "Ti(CH3CH(CH3)O)4", "gases_given_off_less_taken_up": {"CH3C(CH3)O(g)": 0.0086}, "left_after_its_purge": {"Si*": 14, "C*": 3.5, "O*": 1.1}, "change_in_solids": {}}, {"dose": "SiH2Cl2", "gases_given_off_less_taken_up": {"SiH2Cl2(g)": -66, "H2(g)": 66, "SiCl2(g)": 66}, "left_after_its_purge": {"Si*": 14, "C*": 3.5, "O*": 1.1}, "change_in_solids": {}}]}, "simulated_window_up_to_400_°C": {"rev-vdW-DF2": "none", "r²SCAN+rVV10": "none", "optB88-vdW": "none", "RPBE": "none", "agreement": "No functional has one.", "rev-vdW-DF2, if every adsorbate crowds every other": "none", "rev-vdW-DF2, if a metal atom can join or leave the film with one halogen, as at a kink": "none"}}